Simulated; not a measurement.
{"formula": "Mg4MnPd5", "space_group": "P4/mmm", "property": "magnetic moments under pressure", "method": {"name": "r²SCAN, from cells of slightly less and more volume with the shape and atoms relaxed, at 0 K", "program": "dft", "known_error": "In our tests of r²SCAN on three strongly magnetic metals, the net moment's fall with pressure was within 12% of the measured one in two of them, but three times too small in YFe₂, and in 29 crystals whose d ln m/d ln V was 1 or more, another meta-GGA found no magnetic order in half, and typically differed by a factor of two in the rest."}, "notes": ["The remaining notes are on the crystal's structure and ground state.", "r²SCAN can give a metal moments that are too large, or that the real one lacks, and can choose the wrong order."], "caution": "The crystal's structure or ground state is in some doubt; see the notes after the results.", "structure": {"cell": {"a": 3.005, "c": 17.186}, "sites": [["Mg", "2g", 0, 0, 0.199], ["Mg", "2g", 0, 0, 0.3997], ["Mn", "1a", 0, 0, 0], ["Pd", "1d", 0.5, 0.5, 0.5], ["Pd", "2h", 0.5, 0.5, 0.0977], ["Pd", "2h", 0.5, 0.5, 0.2993]], "relaxed_in": "r²SCAN", "starting_structure": "a calculated one from the Alexandria database"}, "values": {"log_moment_slope_with_log_volume": 0.24, "hydrostatic_bulk_modulus_GPa": 110}, "ground_state": {"method": "r²SCAN", "program": "dft", "energy_above_hull_meV_per_atom": 11, "magnetic_order": "antiferromagnetic"}, "notes_on_the_results": {"notes": ["With 2% less and more volume (steps of 0.02 in ln V), and the shape and atoms relaxed, in the same magnetic order, the pressure changes by +2.31 and −2.10 GPa, which is a bulk modulus of 110 GPa. Each 1% of volume changes a by 0.32% and c by 0.36%.", "The integral of the spin density's size, which is 0.46 μB per atom, changes by −0.49% when squeezed and by +0.48% when stretched, so d ln m/d ln V is 0.24.", "The remaining notes are on the crystal's structure and ground state.", "Against the structure on which the magnetic orders were first compared, the lowest one's relaxation strains the crystal by up to 2.9%."]}, "run_times": {"this_property": ["r²SCAN relaxation in a fixed cell, 5 runs (20 atoms, 256 k-points, spin-polarised): from 35 s to 1.9 min (both of those: 3 steps) on 16 vCPUs, summing to 5.0 min."]}}